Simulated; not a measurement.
{"reaction": "SiH3(NHEt) → SiH3(NH2) + C2H4", "what": "Loss of an alkene from NHEt in (ethylamino)silane, in the gas", "ligands": {"NHEt": "ethylamido", "NH2": "amido"}, "about": "Each species is calculated as one uncharged molecule in vacuum, in its lowest form found, whatever its form in a real solid, liquid or vapour. Molecules are chosen to fill series, and some have never been made.", "series": ["Loss of an alkene from X in SiH3X, in the gas", "Loss of an alkene from NHEt in Si(NHEt)Z3, in the gas"], "method": {"program": "The DFT code, in Gaussian basis sets, with all electrons and scalar relativity (X2C).", "structures": "Shapes, conformers and spins were searched with the learned potential OrbMol-v2. The lowest few of each spin were then relaxed in PBE0-D3(BJ), which also gave the harmonic vibrations. That used x2c-TZVPPall on C and H, and the energies' basis on other atoms.", "energies": "Single points on those structures, each with a search for lower electronic states, in x2c-TZVPPall (quadruple zeta from K on) with added diffuse functions, and with no counterpoise correction. Open shells are unrestricted, and so is a singlet where that lowers it. Each species has the spin that is lowest in ωB97M-V, which is the main method. ωB97M(2) is a double hybrid.", "CCSD(T)": "On restricted Hartree–Fock orbitals, in x2c-TZVPPall, plus MP2's change on going to x2c-QZVPPall with added diffuse functions. Hf to Hg instead have cc-pwCVTZ-PP and cc-pwCVQZ-PP, with core potentials. The valence is correlated, with any shells just under it, and the rest is frozen. It isn't extrapolated to a complete basis.", "thermal_terms": "An ideal gas at 1 bar, of rigid rotors with PBE0-D3(BJ)'s unscaled harmonic vibrations. The entropy of modes under about 100 cm⁻¹ is damped by Grimme's formula. Only one conformer counts, so entropies and free energies of floppy molecules are rough. All the methods share these terms, and the spin–orbit shift.", "charges_and_bond_orders": "Intrinsic charges and spin populations come from the DFT code's own form of intrinsic atomic orbitals, and bond orders are Wiberg–Mayer indices in similar orbitals.", "spin_orbit_coupling": "Only degenerate radicals' first-order lowering is counted, from their PBE0 orbitals, or for a free atom from the DFT code's built-in PBE atom."}, "check_against_measurements": "This kind of step is unchecked, as the check had no such case. On 16 measured enthalpies of reductive elimination (of H2, CH4, SiH4 or a halogen, mostly from groups 13 and 14), ωB97M-V is off by a mean of 11 kJ/mol (3.7%), and passes the marks that were set beforehand.", "check_of_the_search": "Of 139 random reactions that were searched again, with 2.5 times the effort and other random starts, 0 of 263 species and 2 of 32 saddles came out over 4 kJ/mol lower. The largest fall in a barrier was 41 kJ/mol (13%). The reaction enthalpies moved by a mean of 0.1 kJ/mol (0.04%). That leaves out 1 whose repeat hadn't ended.", "products_less_reactants": {"enthalpy_at_298_K_kJ_per_mol": {"ωB97M-V": 65.9, "PBE0-D3(BJ)": 80.6, "r²SCAN-D4": 70.8, "ωB97M(2)": 67.8, "CCSD(T)": 61.9}, "agreement": "The 5 values agree on its sign. They span 19 kJ/mol, or 28% of ωB97M-V's.", "its_parts_kJ_per_mol": {"ωB97M-V electronic energy": 78.0, "spin–orbit shift": 0.0, "PBE0-D3(BJ) zero-point energy": -16.2, "heating to 298 K": 4.1}, "PBE0-D3(BJ)_entropy_at_298_K_J_per_mol_K": 150, "ωB97M-V_Gibbs_energy_at_1_bar_kJ_per_mol": {"298 K": 21, "500 K": -10, "700 K": -42}, "D3(BJ)_dispersion's_part_of_PBE0's_value_kJ_per_mol": 7.6}, "barrier": {"path": "One step, in the reactant's spin, in which a hydrogen moves from the alkyl group's second carbon to the ligand's donor atom, whose bond to that group breaks. No other mechanism was searched, and one may be faster.", "search": "It's the lowest found in 16 tries with the learned potential OrbMol-v2, refined in PBE0-D3(BJ). Only the potential's own saddle, which lies close by, was followed downhill to both sides.", "check_against_measurements": "This kind of step is unchecked, as the check had no such case. A check on 9 measured activation energies (of β-hydride elimination from alkyls of B, Al and Ga, and of the decay of SiH4, Si2H6 and GeH4) missed its marks, as only 5 gave a saddle in PBE0. With ωB97M-V added for such saddles, 9 of the same cases give one, and ωB97M-V is off by a mean of 10 kJ/mol (6.3%), and most on Si2H6, whose saddle lies under its products. Its changes between like molecules are 83% off, and too few are clear for a verdict.", "from_the_separate_reactants_to_the_saddle_without_tunnelling": {"enthalpy_at_298_K_kJ_per_mol": {"ωB97M-V": 295.8, "PBE0-D3(BJ)": 288.2, "r²SCAN-D4": 282.6, "ωB97M(2)": 298.3, "CCSD(T)": 297.0}, "agreement": "The 5 values agree on its sign. They span 16 kJ/mol, or 5% of ωB97M-V's.", "its_parts_kJ_per_mol": {"ωB97M-V electronic energy": 314.0, "spin–orbit shift": 0.0, "PBE0-D3(BJ) zero-point energy": -17.6, "heating to 298 K": -0.6}, "PBE0-D3(BJ)_entropy_at_298_K_J_per_mol_K": -4, "ωB97M-V_Gibbs_energy_at_1_bar_kJ_per_mol": {"298 K": 297, "500 K": 298, "700 K": 298}, "D3(BJ)_dispersion's_part_of_PBE0's_value_kJ_per_mol": -1.7}, "saddle_in_PBE0-D3(BJ)": {"imaginary_wavenumber_cm⁻¹": 1075, "breaking": [{"bond": "C–H", "length_Å": 1.751, "order": 0.26}, {"bond": "N–C", "length_Å": 1.607, "order": 0.79}], "forming": [{"bond": "N–H", "length_Å": 1.133, "order": 0.58}], "moving_hydrogen's_intrinsic_charge_e": 0.3, "centre's_intrinsic_charge_e": 0.73, "atoms_Å": "Si 0.000 0.000 0.000; H -1.387 -0.382 0.349; H 0.974 -1.018 0.446; H 0.121 0.241 -1.456; C 2.389 1.878 2.205; C 1.965 1.978 0.803; N 0.439 1.484 0.903; H 3.162 1.144 2.413; H 2.559 2.823 2.712; H 0.728 1.366 1.992; H 1.905 2.970 0.352; H 2.447 1.294 0.100; H -0.209 2.261 0.791"}}, "rates": {"method": "Transition-state theory for this one path, with no tunnelling or recrossing. It's capped where the step or its reverse would outrun the collisions of hard spheres 5 Å across. It's the forward rate alone, in the high-pressure limit, so a small molecule at a reactor's pressure can be far slower, and a surface far faster. The rates aren't checked against measurements, and an error of 10 kJ/mol changes one 8-fold at 300 °C. The methods share their entropies, whose error can be tenfold too, and isn't in the spread.", "200 °C": {"log10_of_the_rate_per_s": {"ωB97M-V": -19.8, "PBE0-D3(BJ)": -19.0, "r²SCAN-D4": -18.4, "ωB97M(2)": -20.1, "CCSD(T)": -20.0}, "spread_across_methods_in_powers_of_ten": 1.7, "in_ωB97M-V": {"set_by": "the saddle", "ΔH_kJ_per_mol": 296, "log10_of_the_prefactor_of_exp(−ΔH/RT)_per_s": 12.9}}, "300 °C": {"log10_of_the_rate_per_s": {"ωB97M-V": -14.0, "PBE0-D3(BJ)": -13.4, "r²SCAN-D4": -12.8, "ωB97M(2)": -14.3, "CCSD(T)": -14.2}, "spread_across_methods_in_powers_of_ten": 1.4, "in_ωB97M-V": {"set_by": "the saddle", "ΔH_kJ_per_mol": 296, "log10_of_the_prefactor_of_exp(−ΔH/RT)_per_s": 13.0}}, "400 °C": {"log10_of_the_rate_per_s": {"ωB97M-V": -10.0, "PBE0-D3(BJ)": -9.4, "r²SCAN-D4": -8.9, "ωB97M(2)": -10.1, "CCSD(T)": -10.0}, "spread_across_methods_in_powers_of_ten": 1.2, "in_ωB97M-V": {"set_by": "the saddle", "ΔH_kJ_per_mol": 296, "log10_of_the_prefactor_of_exp(−ΔH/RT)_per_s": 13.1}}}, "species": [{"species": "SiH3(NHEt)", "name": "(ethylamino)silane", "formula": "C2H9NSi", "spin": "singlet", "starts_relaxed": {"by the learned potential": 24, "by DFT, until clearly higher": 3}, "in_PBE0-D3(BJ)": {"bonds_to_the_centre": [{"ligand": "H", "count": 3, "distances_Å": {"Si–H": 1.487}, "bond_order": 0.93, "relaxed_force_constant_N_per_m": 278, "ligand's_intrinsic_charge_e": -0.14}, {"ligand": "NHEt", "count": 1, "distances_Å": {"Si–N": 1.715}, "bond_order": 0.91, "relaxed_force_constant_N_per_m": 406, "ligand's_intrinsic_charge_e": -0.35}], "angles_degrees": {"H–Si–H": [107, 108, 111], "H–Si–N": [107, 109, 115]}, "centre's_charge_e": {"intrinsic": 0.79, "Bader": 2.83}, "dipole_moment_D": 1.26, "highest_filled_level_eV": -6.79, "orbital_gap_eV": 6.56, "zero_point_energy_kJ_per_mol": 282.2, "entropy_at_298_K_J_per_mol_K": 333, "strongest_harmonic_infrared_bands_[cm⁻¹,km/mol]": [[966, 137], [984, 124], [1171, 98], [2161, 178], [2226, 122]], "atoms_Å": "Si 0.000 0.000 0.000; H 0.085 -1.297 -0.721; H -1.171 0.023 0.912; H -0.201 1.056 -1.039; C 3.747 -0.377 1.472; C 2.753 0.095 0.429; N 1.408 0.181 0.963; H 3.781 0.318 2.315; H 4.753 -0.438 1.052; H 3.466 -1.358 1.855; H 3.090 1.053 0.009; H 2.737 -0.614 -0.405; H 1.343 0.750 1.792"}}, {"species": "SiH3(NH2)", "name": "aminosilane", "formula": "H5NSi", "spin": "singlet", "starts_relaxed": {"by the learned potential": 24, "by DFT, until clearly higher": 3}, "in_PBE0-D3(BJ)": {"bonds_to_the_centre": [{"ligand": "H", "count": 3, "distances_Å": {"Si–H": 1.485}, "bond_order": 0.94, "relaxed_force_constant_N_per_m": 283, "ligand's_intrinsic_charge_e": -0.14}, {"ligand": "NH2", "count": 1, "distances_Å": {"Si–N": 1.721}, "bond_order": 0.92, "relaxed_force_constant_N_per_m": 386, "ligand's_intrinsic_charge_e": -0.36}], "angles_degrees": {"H–Si–H": [107, 111], "H–Si–N": [108, 116]}, "centre's_charge_e": {"intrinsic": 0.81, "Bader": 2.83}, "dipole_moment_D": 1.26, "highest_filled_level_eV": -7.46, "orbital_gap_eV": 7.09, "zero_point_energy_kJ_per_mol": 131.9, "entropy_at_298_K_J_per_mol_K": 264, "strongest_harmonic_infrared_bands_[cm⁻¹,km/mol]": [[393, 173], [920, 143], [978, 249], [2172, 169], [2226, 208]], "atoms_Å": "Si 0.000 0.000 0.000; H -0.467 -1.001 -0.991; H 0.239 1.310 -0.655; H -1.098 0.192 0.994; N 1.500 -0.551 0.638; H 2.062 0.069 1.198; H 1.583 -1.497 0.972"}}, {"species": "C2H4", "name": "ethylene", "formula": "C2H4", "smiles": "C=C", "spin": "singlet"}], "run_times": ["search over shapes, conformers and spins, with the learned potential OrbMol-v2, 3 runs (6 to 13 atoms): 14 to 56 s each on 4 vCPUs (AMD EPYC).", "PBE0-D3(BJ) relaxations and vibrations, in the DFT code, 3 runs (6 to 13 atoms): 10 to 34 s each on 4 vCPUs (AMD EPYC).", "single points in four functionals, with PBE0's charges and bond orders, in the DFT code, 4 runs (6 to 13 atoms): 17 to 49 s each on 4 vCPUs (AMD EPYC).", "CCSD(T) in a triple-zeta basis, and MP2 in a quadruple-zeta one, in the DFT code, 2 runs (13 atoms): 23 to 31 s each on 16 vCPUs (AMD EPYC).", "CCSD(T) in a triple-zeta basis, and MP2 in a quadruple-zeta one, in the DFT code, 2 runs (6 to 7 atoms): 5 to 10 s each on 4 vCPUs (AMD EPYC).", "search for the saddle point, with the learned potential OrbMol-v2 (13 atoms): 143 s on 4 vCPUs (AMD EPYC).", "PBE0-D3(BJ) saddle search and vibrations, in the DFT code (13 atoms): 51 s on 4 vCPUs (AMD EPYC)."]}